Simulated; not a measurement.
{"formula": "KTlAu2Te2", "space_group": "P-3m1", "property": "band gap", "method": {"name": "HSE06, without phonons or spin–orbit coupling, but for the values that name the coupling", "program": "dft", "known_error": "In our tests HSE06 closed several narrow gaps, of up to 0.3 eV, and an optical one of 0.75 eV. A zero can also be false where the real crystal has a lower symmetry."}, "notes": ["The calculation keeps the crystal's symmetry, so it could miss a gap that needs orbitals or charges to order, or atoms to pair."], "caution": "The crystal's structure or ground state is in some doubt; see the notes after the results.", "structure": {"cell": {"a": 4.686, "c": 9.385}, "sites": [["K", "1a", 0, 0, 0], ["Tl", "1b", 0, 0, 0.5], ["Au", "2d", "1/3", "2/3", 0.2628], ["Te", "2d", "1/3", "2/3", 0.7499]], "relaxed_in": "r²SCAN+rVV10", "starting_structure": "a calculated one from the Open Quantum Materials Database"}, "values": {"band_gap_eV": 0.0, "band_gap_with_spin_orbit_eV": 0.0}, "ground_state": {"method": "r²SCAN+rVV10", "program": "dft", "energy_above_hull_meV_per_atom": 10, "band_gap_eV": 0.0, "band_gap_with_spin_orbit_eV": 0.0, "magnetic_order": "none"}, "notes_on_the_results": {"notes": ["The valence and conduction bands overlap, by at least 0.05 eV.", "When HSE06 is made self-consistent with spin–orbit coupling, any gap is still under 0.05 eV.", "The remaining notes are on the crystal's structure and ground state.", "The ground state's bands, in r²SCAN+rVV10, touch or overlap only slightly, and that functional can close a real gap."]}, "run_times": {"this_property": ["HSE06 single point with band energies (6 atoms, 108 k-points, bands at 3 k-points): 17 s on 16 vCPUs (Intel Xeon).", "HSE06+SOC single point with band energies (6 atoms, 108 k-points, bands at 2 k-points): 1.7 min on 16 vCPUs (AMD EPYC).", "Together these used 32 vCPU-minutes."]}}